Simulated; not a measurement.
{"fragment": "CHCHO", "formula": "C2H2O", "face": "Ru(10-11)", "about": "Part of a network of reactions for the thermal atomic layer deposition of Ru on itself. The slab was cut from the crystal at rev-vdW-DF2's lattice (a = 2.711, c = 4.276 Å), and is 6.5 Å thick, with its lowest 50% of atoms held. In rev-vdW-DF2 its surface energy is 10% above that of the lowest face that was tried, (0001). In rev-vdW-DF2's tests of this slab with Cl, CO and an adatom, a finer k-mesh than the energies' moved an energy of adsorption by up to 0.02 eV (1.0%), a wider cell (where the site was the same) by 0.008 eV (0.4%), and more held layers by 0.09 eV (4.8%), where the percentages are of those energies' mean size.", "method": "Plane-wave PAW DFT. rev-vdW-DF2 made the structures and vibrations, from starts that learned potentials proposed, and r²SCAN+rVV10, optB88-vdW and RPBE are single points on those structures. optB88-vdW is close kin to rev-vdW-DF2, so their agreement shows little, and RPBE has no dispersion, so it binds large fragments too weakly. A star marks what is adsorbed. Each fragment is alone in its cell on a clean face, where a film that grows is crowded and rough. Energies are electronic, with no zero-point energy unless they say so. The slab is Ru56, with its lowest 28 atoms held, in a cell of 0.93 nm² by 22.5 Å, with a dipole correction. Its k-mesh is 2×2 shifted for structures and 3×3 for energies, which are extrapolated from a Gaussian smearing of 0.2 eV. Each energy had a search for lower electronic states. rev-vdW-DF2's also tested for a magnet, and the other methods have spin only where it found one. Free molecules and solids were relaxed in rev-vdW-DF2 too, in cells and meshes of their own, and each method has one cutoff for them and the slab. Atoms count as bonded within 1.22 times the sum of their covalent radii plus 0.1 Å, and hollows of different stacking aren't told apart. Wavenumbers are with the slab held still, so by the reduced mass the stretch of a bond to one of its atoms is too low, by up to about half where that atom is much the lighter.", "search": "The learned potential PET-MAD relaxed 112 starts, which were made by docking it at random sites. It then tried 64 changes to the lowest. Another learned potential relaxed 144 more starts. DFT relaxed 5 of the proposed structures.", "known_errors": ["Against 9 binding energies of H, O and small molecules on Ru, Rh and Ir, derived from measurements, the mean absolute error was 0.33 eV (29% of the mean size) in rev-vdW-DF2, 0.49 (43%) in r²SCAN+rVV10, 0.33 (29%) in optB88-vdW and 0.29 (25%) in RPBE. In rev-vdW-DF2, all of them were too strong. RPBE's error is mostly that of NH₃ and two alkanes, which it binds too weakly or not at all. In rev-vdW-DF2, 7 differences between them of over 0.2 eV (0.61 on average) were 25% off, and 100% had the right sign. So rev-vdW-DF2 missed our pass mark (0.2 eV and 25%, with differences under 50% off and 85% right in sign). Trends between faces are barely tested. No measured case had a halogen, a precursor or a large ligand, or was on Mo or a compound.", "A random 75 early fragments were searched again, about three times as hard and from another seed. In rev-vdW-DF2 that found a state over 0.1 eV lower (3% of a mean formation energy) in 6 of them, by at most 0.8 eV. The larger ones among them had had about 50 to 65 starts on PET-MAD, where later ones have 112."], "first_starts_that_became_something_else_on_PET-MAD": {"CHCO* + H*": 4, "CCHO* + H*": 1}, "formation_energy_eV": {"reaction": "2 CH4(g) + H2O(g) → CHCHO* + 4 H2(g)", "rev-vdW-DF2": 1.41, "r²SCAN+rVV10": 1.53, "optB88-vdW": 1.39, "RPBE": 2.58, "range": "1.19 eV, 69% of their mean size (0.14 eV without RPBE)", "signs": "agree"}, "in_rev-vdW-DF2": {"bonded": "C to 2 Ru; C to 1 Ru; O to 2 Ru", "bonds_to_the_slab_Å": {"C1–Ru(s)": [2.04, 2.16], "C3–Ru(s)": [2.52], "O5–Ru(s)": [2.1, 2.13]}, "own_bonds_Å": {"C1–H2": 1.1, "C1–C3": 1.41, "C3–H4": 1.1, "C3–O5": 1.35}, "bader_charge_e": -0.75, "bader_charges_e": {"C1": -0.32, "H2": 0.06, "C3": 0.49, "H4": 0.07, "O5": -1.04}, "work_function_eV": {"clean": 5.2, "with_it": 4.87}, "d_band_centre_of_the_bonded_atoms_when_clean_eV": -1.38, "largest_move_of_a_slab_atom_Å": 0.12, "wavenumbers_cm-1": "144 205 285 336 423 497 629 706 839 949 1152 1226 1340 2990 3015", "poses_and_their_eV_above_it_on_the_structures_mesh": [["C to 2 Ru; C to 1 Ru; O to 2 Ru", 0.0], ["C to 3 Ru; C to 1 Ru; O to 2 Ru", 0.04], ["C to 2 Ru; O to 1 Ru", 0.33], ["C to 2 Ru; O to 1 Ru", 0.35]], "structure_Å": "C1 0.00 0.00 1.54; H2 0.21 -0.83 2.23; C3 0.63 1.22 1.85; H4 1.43 1.29 2.61; O5 0.14 2.43 1.50; Ru(s) 1.26 -0.09 -0.20; Ru(s) -1.44 -0.14 0.10; Ru(s) 1.29 2.63 -0.25; Ru(s) -1.44 2.63 0.08"}, "run_times": ["a search for a fragment's poses with the learned potential PET-MAD (61 atoms): 273 s on 16 vCPUs (AMD EPYC).", "relaxations with a learned potential, and not DFT (61 atoms): 16 s on one shared H100.", "rev-vdW-DF2 relaxation of a slab, 6 runs (56 to 61 atoms): 27 to 99 s each on 16 vCPUs (AMD EPYC, Intel Xeon).", "rev-vdW-DF2 single point on a slab, with a search for lower electronic states, 3 runs (56 to 61 atoms): 19 to 218 s each on 16 vCPUs (AMD EPYC).", "r²SCAN+rVV10 single point on a slab, with a search for lower electronic states, 2 runs (56 to 61 atoms): 122 to 134 s each on 16 vCPUs (AMD EPYC).", "optB88-vdW single point on a slab, with a search for lower electronic states, 2 runs (56 to 61 atoms): 45 to 150 s each on 16 vCPUs (AMD EPYC, Intel Xeon).", "RPBE single point on a slab, with a search for lower electronic states, 2 runs (56 to 61 atoms): 36 to 65 s each on 16 vCPUs (AMD EPYC, Intel Xeon).", "rev-vdW-DF2 force constants of an adsorbate by finite differences in the DFT code (61 atoms): 290 s on 16 vCPUs (AMD EPYC)."]}